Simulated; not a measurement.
{"formula": "K5AgO2S", "space_group": "P4/mmm", "property": "point defect", "of": {"defect": "interstitial H"}, "method": {"name": "r²SCAN+rVV10 supercell at one k-point, searched from several starting structures in PBEsol, corrected for its size, and set against HSE06's band edges", "program": "VASP 6.6.1, with our DFT code for the band edges and the permittivity, and pydefect 0.10.1 for the correction"}, "notes": ["Charges from +1 to −1 were calculated, in a supercell of 54 atoms whose images lie 11.6 Å apart. There, at one mean-value k-point, away from Γ, VASP relaxed nine defect structures with PBEsol, and then, with r²SCAN+rVV10, the best at each charge that the defect held. A relaxation stops, often at its first step in the second functional, once it is predicted to gain under 4 meV more in the first or 8 meV in the second, and that gain is counted. One that runs out of steps may have up to 50 meV left. The size correction (after Kumagai and Oba) uses a static permittivity of 7.2 to 8.4 by axis.", "Only its likeliest places were calculated, so a lower one may have been missed. Only the nearest neighbours are listed, so longer bonds may be left out.", "The remaining notes are on the crystal's structure and ground state.", "r²SCAN+rVV10 puts Cu's and Ag's filled d levels too high, so such a compound's gap is typically 0.6 to 1.1 eV too narrow, and can close."], "caution": "Some of these results are doubtful; see the notes after them.", "values": {"stable_charges": null, "transition_levels": null, "formation_energy_with_fermi_level_at_valence_band_top_eV": null, "formation_energy_with_fermi_level_in_mid_gap_eV": null}, "structure": {"cell": {"a": 5.166, "c": 9.114}, "sites": [["K", "1a", 0, 0, 0], ["K", "4i", 0, 0.5, 0.2394], ["Ag", "1b", 0, 0, 0.5], ["O", "2g", 0, 0, 0.2803], ["S", "1c", 0.5, 0.5, 0]], "relaxed_in": "r²SCAN+rVV10", "starting_structure": "a calculated one from the Open Quantum Materials Database"}, "ground_state": {"method": "r²SCAN+rVV10", "program": "our DFT code", "energy_above_hull_meV_per_atom": 33, "magnetic_order": "none"}, "notes_on_the_results": {"notes": ["The band edges are HSE06's, by our DFT code, 2.9 eV apart. Aligned by the mean electrostatic potential, HSE06's valence-band top lies 0.70 eV below r²SCAN+rVV10's, and its conduction-band bottom 0.47 eV above r²SCAN+rVV10's, whose gap is 1.76 eV with the supercell's settings. Unless it is said below, a deep level stays put while those edges move, so its depth changes by that edge's shift.", "The defect's levels aren't settled, since at a charge of 0 the whole cell rearranged. Started from the same rearrangement, the perfect supercell gains nothing that matters in PBEsol, so the rearrangement is the defect's own, and reaches too far for this cell.", "The study goes on without counting those runs of the defect, so none of the numbers below is settled. As the Fermi level rises through the gap, the defect's charge goes from +1 to −1. (+1/−1) lies 1.73 eV above the valence-band top and 1.21 eV below the conduction-band bottom. It takes more than one electron at once (negative U), and there the charge 0 lies 0.37 eV higher with its electron self-trapped (and its self-interaction taken out). A missing state could only deepen the donor and acceptor levels.", "At a charge of +1, it has 1 O at 0.96 Å. At a charge of −1, it has 8 K at 3.16 to 3.22 Å and 4 Ag at 3.76 to 3.78 Å.", "Formation energy, not settled: 1.32 eV with the Fermi level in mid-gap (−0.14 eV at the valence-band top and 0.38 eV at the conduction-band bottom), under the conditions of growth that favour the defect most, with a chemical potential, counted from the element at 0 K, of −1.26 eV for H, in equilibrium with solid K₂O from the Materials Project, solid K₂S from the Materials Project, solid K₂SO₄ from the Materials Project and solid KOH from the Materials Project. Steam and other gaseous compounds are counted only as solids at 0 K, so in a crystal that hydrogen reduces easily the true energy is higher. Where the energy is below zero, the defect would form until it had moved the Fermi level. These energies put the crystal 33 meV per atom above its competing phases of other formulas, so it is taken as level with them, which narrows the chemical potentials' range or fixes them. From H₂ gas at 1000 K and 1 bar, whatever else that would form, H⁺ costs −0.70 eV with the Fermi level at the valence-band top.", "At a charge of 0 the defect can capture a hole from the valence-band top, which frees 2.10 eV. Its luminescence isn't settled, since its levels aren't, so these numbers are only for information. The atoms then move, by 5.2 amu^½ Å in mass-weighted distance, and give 0.88 eV to phonons, so the emission peaks at 1.21 eV. Of that relaxation, 0.31 eV is the correction for the cell's size, mostly for the ions' polarisation beyond it. The motion and its forces are only those within the cell. By the forces that set off that motion, the phonons' mean energy is 36 meV, and so the Huang–Rhys factor is 24. That makes the band 0.42 eV wide at half its height in the cold, and 0.54 eV at 300 K. The two states' parabolas cross 0.42 eV up, which is the classical barrier to capture without light. Any error in HSE06's gap passes into these energies. This capture is at the level (+1/0), 2.10 eV above the valence-band top and 0.84 eV below the conduction-band bottom. That isn't among the levels above, since the state at a charge of 0 misses being stable by 0.37 eV where it comes nearest. In that state the electron traps itself. 30% of its orbital is on one Ag, with 27% in all on two O nearby. The Ag's 2 bonds to O, of 1.95 to 2.06 Å, lengthen by between 0.11 and 0.24 Å. The angle between those two bonds closes from 177° to 158°.", "At a charge of 0 and −1 at least one starting structure didn't settle, or rearranged the whole cell, and is left out.", "These further numbers aren't settled. A state at a charge of 0 isn't counted, since the whole cell rearranged. If it is counted, then by r²SCAN+rVV10's own states, at +1, 0 and −1, without the trapped one, the uncounted state at a charge of 0 misses being stable by 0.79 eV. A carrier in a wide orbital is counted from its band edge there, and moves with it from r²SCAN to HSE06. The energy of so spread an electron depends on the cell. At its one k-point, the perfect crystal's lowest empty level lies 0.24 eV above the conduction-band bottom."], "on_the_method": {"known_error": "This sort of defect wasn't checked systematically, but donors' levels deeper than 0.1 eV were 0.4 eV from measured ones on average, and anion vacancies' 0.6 eV; formation energies were 0.5 eV off for Schottky and Frenkel pairs, nearly all in halides, and a like calculation of neutral oxygen vacancies was 0.8 eV off."}}, "run_times": {"this_property": ["Our DFT code, r²SCAN single point, 2 runs (9 atoms): 5 s (75 k-points) and 7 s (150 k-points) on 4 vCPUs.", "Our DFT code, r²SCAN single point with band energies, 3 runs (9 atoms): from 5 s (75 k-points, bands at 22 k-points) to 15 s (75 k-points, bands at 45 k-points) on 4 vCPUs (Intel Xeon), summing to 34 s.", "Our DFT code, HSE06 single point with band energies (9 atoms, 75 k-points, bands at 3 k-points): 51 s on 16 vCPUs (Intel Xeon).", "Our DFT code, r²SCAN DFPT Γ-point phonons, permittivity and Born charges with their ground state (9 atoms, 64 k-points, further k-points of its own for the field's response): 59 s on 4 vCPUs (Intel Xeon Platinum 8488C).", "pydefect, finite-size charge corrections, 15 runs: 2 to 6 s each on 4 vCPUs (AMD EPYC), summing to 58 s.", "Its runs, timed or not, include those on the perfect crystal, and any on an element, but not those behind its hull of competing phases."]}}